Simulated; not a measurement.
{"formula": "Rb2ZnPd3F12", "space_group": "C2/m", "property": "magnetic ground state among collinear orders", "method": {"name": "r²SCAN", "program": "dft", "known_error": "On oxides and halides that come out as metals without a U in our tests, it told rightly whether a magnet has a net moment or is an antiferromagnet in 25 of 44, and gave moments to 32 of 38 that have no magnetic order. Its competing phases and elements may have used any of our builds. Put on one zero, their energies agreed within 0.13 meV per atom in nine of ten, but about one magnetic run in fifty ended in another state."}, "notes": ["The moments are spins alone, and a site's is that within a sphere whose radius is about 0.4 of its atom's shortest bond.", "A label such as Pd2 counts that element's sites, in the structure's order.", "Without a U, r²SCAN can turn an insulating oxide or halide with moments into a metal.", "r²SCAN can give a metal moments that are too large, or that the real one lacks, and can choose the wrong order."], "caution": "Some of these results are doubtful; see the notes after them.", "structure": {"cell": {"a": 12.749, "b": 7.453, "c": 7.452, "beta": 122.21}, "sites": [["Rb", "4i", 0.3473, 0, 0.6305], ["Zn", "2a", 0, 0, 0], ["Pd", "2c", 0, 0, 0.5], ["Pd", "4e", 0.25, 0.25, 0], ["F", "4i", 0.0618, 0, 0.3137], ["F", "4i", 0.326, 0, 0.0694], ["F", "8j", 0.1242, 0.1941, 0.0825], ["F", "8j", 0.1329, 0.1957, 0.6655]], "relaxed_in": "r²SCAN", "starting_structure": "a calculated one from the Alexandria database"}, "values": {"magnetic_order": "antiferromagnetic", "kind_of_order_is_decided_in_this_method": false, "net_moment_μB_per_formula_unit": 0.0, "site_moments_μB": {"Pd2": [0.96, -0.96], "Pd1": [0.53, -0.53], "F2": [0.06, -0.06], "F3": [0.04, -0.04]}, "list_of_orders": [{"order": "parallel spins", "energy_meV_per_magnetic_atom": 0}, {"order": "spins opposed in none of the Pd–Pd pairs at 3.77 Å and all at 6.43 Å", "energy_meV_per_magnetic_atom": 4.9}, {"order": "spins opposed in 1/3 of the Pd–Pd pairs at 3.77 Å and 1/6 at 6.43 Å", "energy_meV_per_magnetic_atom": 33}, {"order": "spins opposed in 1/3 of the Pd–Pd pairs at 3.77 Å and 1/3 at 6.43 Å", "energy_meV_per_magnetic_atom": 37}, {"order": "the ground state's order (spins opposed in 2/3 of the Pd–Pd pairs at 3.77 Å and 1/3 at 6.43 Å)", "energy_meV_per_magnetic_atom": 43}]}, "ground_state": {"method": "r²SCAN", "program": "dft", "energy_above_hull_meV_per_atom": 51}, "notes_on_the_results": {"notes": ["By their coarse meshes of k-points, the list's energies can be several meV off.", "The crystal's relaxation began in space group R-3m with 18 atoms in the primitive cell, and didn't keep that symmetry.", "The magnetic order is undecided, since the lowest states are too close to rank with confidence. One of them has a net moment of 2.0 μB per formula unit, and the values are for another. Spins are parallel out to 3.73 Å, and opposed in all of the Pd1–Pd2 pairs at 3.85 Å.", "This is the lowest state found from nine collinear starts. The list's distances and energies, per Pd, are from rougher runs with fewer k-points, on the structure relaxed from parallel spins. With the two compared states relaxed and with the full k-points, this state lies 41 meV per Pd below parallel spins. The list leaves out further states, from +45 up.", "This order ends lower than in the list, after a relaxation that strains the crystal by up to 3.3% and shifts atoms by up to 0.12 Å."]}}